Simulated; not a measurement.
{"formula": "Hf3TiO8", "space_group": "P-1", "property": "point defect", "of": {"defect": "interstitial H"}, "method": {"name": "r²SCAN supercell at one k-point, searched from several starting structures in PBEsol, corrected for its size, and set against HSE06's band edges, with the energies of the states that are stable or nearly so from a larger supercell of 192 atoms", "program": "VASP 6.6.1, with our DFT code for the band edges and the permittivity, and pydefect 0.10.1 for the correction", "known_error": "This sort of defect wasn't checked systematically, but donors' levels deeper than 0.1 eV were 0.4 eV from measured ones on average, and anion vacancies' 0.6 eV; formation energies were 0.5 eV off for Schottky and Frenkel pairs, nearly all in halides, and a like calculation of neutral oxygen vacancies was 0.8 eV off; those tests had no larger supercell."}, "notes": ["Charges from +1 to −1 were calculated, in a supercell of 96 atoms whose images lie 10.5 Å apart. There, at one mean-value k-point, away from Γ, VASP relaxed 40 defect structures with PBEsol, and then, with r²SCAN, the best at each charge that the defect held. A relaxation stops, often at its first step in the second functional, once it is predicted to gain under 4 meV more in the first or 8 meV in the second, and that gain is counted. One that runs out of steps may have up to 50 meV left. The size correction (after Kumagai and Oba) uses a static permittivity of 18 to 30 by axis.", "The remaining notes are on the crystal's structure and ground state.", "In a wide-gap oxide of Ti, V, Nb, Ta, Mo or W, the gap in r²SCAN is typically 0 to 15% below the measured edge of absorption, by our tests."], "caution": "Some of these results are doubtful; see the notes after them.", "structure": {"cell": {"a": 5.044, "b": 5.26, "c": 10.203, "alpha": 90.66, "beta": 90.83, "gamma": 99.17}, "sites": [["Hf", "2i", 0.2154, 0.2859, 0.4804], ["Hf", "2i", 0.2183, 0.2916, 0.9786], ["Hf", "2i", 0.2201, 0.794, 0.7704], ["Ti", "2i", 0.2484, 0.7938, 0.2731], ["O", "2i", 0.0391, 0.0346, 0.6243], ["O", "2i", 0.0505, 0.0217, 0.1219], ["O", "2i", 0.0613, 0.533, 0.6248], ["O", "2i", 0.0633, 0.5293, 0.1342], ["O", "2i", 0.4273, 0.6471, 0.407], ["O", "2i", 0.426, 0.6567, 0.9168], ["O", "2i", 0.4337, 0.137, 0.3383], ["O", "2i", 0.4449, 0.16, 0.8323]], "relaxed_in": "r²SCAN", "starting_structure": "an ordered model of a disordered alloy, made by putting other elements into a structure from the Materials Project or the Crystallography Open Database and relaxing it with the learned potential PET-OMat"}, "values": {"host_band_gap_eV": 4.59, "stable_charges": [1, 0, -1], "transition_levels": [{"charges": "+1/0", "above_valence_band_eV": 3.78, "below_conduction_band_eV": 0.81}, {"charges": "0/-1", "above_valence_band_eV": 3.99, "below_conduction_band_eV": 0.59}], "formation_energy_with_fermi_level_at_valence_band_top_eV": {"+1": -1.9, "0": 1.88, "-1": 5.87}, "formation_energy_with_fermi_level_in_mid_gap_eV": 0.39, "growth_for_these_energies": {"favours_the_defect": "most", "chemical_potentials_from_elements_at_0_K_eV": {"H": -0.71}, "in_equilibrium_with": ["H₂ gas at 1000 K and 1 bar"]}, "unpaired_electrons": {"+1": 0, "0": 1, "-1": 0}, "capture_of_a_carrier": {"charge_before": 0, "captures": "hole", "zero_phonon_line_eV": 3.78, "relaxation_energy_eV": 0.93, "mean_phonon_energy_meV": null, "huang_rhys_factor": null, "classical_barrier_to_nonradiative_capture_eV": null, "emission_peak_if_radiative_eV": 2.85, "emission_width_at_300_K_eV": 0.65}}, "ground_state": {"method": "r²SCAN", "program": "our DFT code", "energy_above_hull_meV_per_atom": 27, "magnetic_order": "none"}, "notes_on_the_results": {"notes": ["Aligned by the mean electrostatic potential, HSE06's valence-band top lies 0.67 eV below r²SCAN's, and its conduction-band bottom 0.63 eV above r²SCAN's, whose gap is 3.29 eV with the supercell's settings. These values leave out spin–orbit coupling, which hardly changes the ground state's gap. Unless it is said below, a deep level stays put while those edges move, so its depth changes by that edge's shift.", "With r²SCAN, VASP also relaxed the states that are stable or nearly so in a larger supercell, of 192 atoms whose images lie 13.4 Å apart, and corrected them likewise. That changed their energies by 0.00 eV at +1, 0.00 eV at 0 and +0.02 eV at −1. The results include those changes, while the structures, the relaxation that follows a capture and any other state's energy are the first cell's. Counting from the valence-band top, the first cell alone gave (+1/0) at 3.77 eV; (0/−1) at 3.98 eV.", "At a charge of +1, it has 1 O at 0.98 Å. At a charge of 0, with one unpaired electron and 86% of the atoms' spin on one Ti, it has 1 O at 0.97 Å. At a charge of −1, it has 1 Ti at 1.76 Å, 2 O at 2.06 Å and 2 Hf at 2.17 to 2.29 Å.", "At a charge of 0 the defect can capture a hole from the valence-band top, which frees 3.78 eV. The atoms then rearrange, by 6.3 amu^½ Å in mass-weighted distance, and give 0.93 eV to phonons, so the emission peaks at 2.85 eV. Of that relaxation, 0.25 eV is the correction for the cell's size, mostly for the ions' polarisation beyond it. The motion and its forces are only those within the cell. An atom moves by 1.5 Å or more, so that distance is too long if a like site lies nearer. By the forces that set off that motion, the phonons' mean energy is 73 meV, and so the Huang–Rhys factor is 13. That makes the band 0.61 eV wide at half its height in the cold, and 0.65 eV at 300 K. The two states' parabolas cross 2.2 eV up, which is the classical barrier to capture without light. Any error in HSE06's gap passes into these energies. One pair of parabolas doesn't describe so long a move, so the phonons' energy, the Huang–Rhys factor and the barrier can't be trusted. The hole is taken from its band's edge, though by this method it first traps itself in this crystal, by 0.32 eV, which would lower the zero-phonon line by as much. In our tests in GaN, this method's emission peaks were 0.15 to 0.9 eV too low.", "H₂ is taken as no richer than at 1000 K and 1 bar, and all else is at 0 K. Steam and hydrogen's other gaseous compounds are counted only as solids at 0 K, so in a crystal that hydrogen reduces easily the true formation energy is higher. With the Fermi level less than 1.90 eV above the valence-band top its energy is below zero, so it would form until it had pushed the Fermi level back.", "The level (0/−1) lies inside r²SCAN's own conduction band, and would leave the gap if it moved with that edge to HSE06's. By this method, the last electron at a charge of −1 is bound hardly more deeply, if at all, than one that traps itself in the perfect crystal, which gains 0.73 eV with its self-interaction avoided. So it may belong or pass to the host, and that charge may not be stable. The charge 0 is stable by only 0.11 eV, which is within this method's error, so it may not be stable at all. Only its likeliest places were calculated, so a lower one may have been missed. Only the nearest neighbours are listed, so longer bonds may be left out. In such a compound of Ti, HSE06's gap may be too wide as well as too narrow, and the levels' depths err with it. The edges' error also passes into the formation energies of charged states, and of those with a shallow or localised carrier."]}, "run_times": {"this_property": ["Our DFT code, r²SCAN single point (24 atoms, 40 k-points): 21 s on 4 vCPUs (Intel Xeon 6975P-C).", "Our DFT code, HSE06 single point with band energies (24 atoms, 18 k-points, bands at 7 k-points): 2.8 min on 16 vCPUs (AMD EPYC).", "Our DFT code, r²SCAN single point with band energies (24 atoms, 72 k-points, bands at 4 k-points): 32 s on 4 vCPUs (Intel Xeon 6975P-C).", "Our DFT code, r²SCAN DFPT Γ-point phonons, permittivity and Born charges with their ground state (24 atoms, 40 k-points, further k-points of its own for the field's response): 3.3 min on 16 vCPUs (Intel Xeon).", "pydefect, finite-size charge corrections, 43 runs: 2 to 3 s each on 4 vCPUs (Intel Xeon), summing to 93 s.", "Its runs, timed or not, include those on the perfect crystal, and any on an element, but not those behind its hull of competing phases."]}}